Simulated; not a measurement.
{"formula": "InAlP2", "space_group": "P-4m2", "property": "a dopant's or impurity's charge states, levels and formation energy", "of": {"defect": "I on P's site"}, "series": ["Guests on P's site in InAlP2 (P-4m2)", "I on P's site in different crystals"], "results": {"r²SCAN": {"method": {"name": "r²SCAN supercell at one k-point, searched from several starting structures in PBEsol, corrected for its size, and set against HSE06's band edges, with the energies of the states that are stable or nearly so from a larger supercell of 96 atoms", "program": "VASP 6.6.1 for the supercells and the alignment of the band edges, and our DFT code for the host's permittivities, gap in HSE06 and competing phases, with our own scripts for the search, the relaxations and the size correction", "known_error": "As it's run here, against 16 measured levels of s and p elements on a site (12 in Si or Ge), this method was 0.09 eV off on average, or 7% of the gap (34% at worst), where guessing mid-gap is 31% off. That passed our mark. It gave no value for 2 more. The tests of the method as it's run here weren't blind: the calculation, and our rules for which values count, were refined after results on those cases had been seen, though nothing was fitted to them. Formation energies were checked only for 8 interstitial 3d metals in Si, and were 0.43 eV (16%) from measured ones on average, and mostly too low.", "formation_energies": "They are VASP's, all shifted by under 0.01 eV, which is our DFT code's difference from it on single points at a charge of +2, each with its own elements. That is because VASP's PAW files here are lighter."}, "values": {"host_band_gap_in_HSE06_eV": 2.27, "stable_charges": [2, 0], "transition_levels": [{"charges": "+2/0", "above_valence_band_eV": 1.8, "below_conduction_band_eV": 0.47}], "formation_energy_with_fermi_level_at_valence_band_top_eV": {"+2": -0.09, "0": 3.51, "-1": 6.19, "-2": 8.74}, "formation_energy_with_fermi_level_in_mid_gap_eV": 2.18, "growth_for_these_energies": {"favours_the_defect": "most", "chemical_potentials_from_elements_at_0_K_eV": {"I": -1.06, "P": -0.73}, "in_equilibrium_with": ["the phases into which the crystal would decompose, in its place", "solid InP from the Materials Project", "solid InI from the Materials Project"]}}, "bader_charges": {"method": "Bader's partition of r²SCAN's density in our DFT code, on VASP's structures and spins, in units of e. They are usually much smaller than formal charges.", "by_the_cell's_charge": {"+2": {"guest": -0.66, "atom_that_it_replaces": -1.59, "nearest_neighbours": [{"element": "In", "count": 2, "mean_charge": 0.97, "in_the_perfect_crystal": 0.97}, {"element": "Al", "count": 2, "mean_charge": 2.18, "in_the_perfect_crystal": 2.2}]}, "0": {"guest": -0.72, "atom_that_it_replaces": -1.59, "nearest_neighbours": [{"element": "In", "count": 2, "mean_charge": 0.71, "in_the_perfect_crystal": 0.97}, {"element": "Al", "count": 2, "mean_charge": 2.17, "in_the_perfect_crystal": 2.2}]}}}, "second_code": {"method": "Our DFT code repeated the stable states in r²SCAN as single points on VASP's structures and spins, with its own PAW files and its own energies of the elements. It then searched each for a lower electronic state, with the spin free and the atoms held. The structures, the band edges, any change in a larger supercell and any hydrogen-like estimate are taken from the first calculation, so those aren't checked.", "levels_above_valence_band": {"(+2/0)": {"VASP_eV": 1.8, "dft_eV": 1.8, "difference_as_percent_of_the_gap": 0.0}}, "formation_energy_from_the_elements_in_mid_gap": {"VASP_eV": 1.85, "dft_eV": 1.85, "difference_as_percent": 0.1}, "search_by_charge": {"+2": "It found no state more than 0.05 eV lower.", "0": "It found no state more than 0.05 eV lower."}}}, "HSE06": {"method": {"name": "HSE06 supercell at one k-point, with the atoms relaxed from where r²SCAN left them after a search in PBEsol, and corrected for its size, with r²SCAN's changes of energy in a larger supercell of 96 atoms", "program": "Our DFT code, after the semilocal runs in VASP 6.6.1, with our own scripts for the search, the relaxations and the size correction", "known_error": "As it's run here, against 18 measured levels of s and p elements on a site (13 in Si or Ge), this method was 0.08 eV off on average, or 9% of the gap (36% at worst), and mostly too high, where guessing mid-gap is 32% off. That passed our mark. The tests of the method as it's run here weren't blind: the calculation, and our rules for which values count, were refined after results on those cases had been seen, though nothing was fitted to them."}, "values": {"host_band_gap_eV": 2.27, "stable_charges": [2, 0], "transition_levels": [{"charges": "+2/0", "above_valence_band_eV": 1.81, "below_conduction_band_eV": 0.46}]}}, "DD-RSH-CAM": {"method": {"name": "DD-RSH-CAM supercell at one k-point, with the atoms relaxed from where r²SCAN left them after a search in PBEsol, and corrected for its size, with r²SCAN's changes of energy in a larger supercell of 96 atoms", "program": "Our DFT code, after the semilocal runs in VASP 6.6.1, with our own scripts for the search, the relaxations and the size correction", "known_error": "As it's run here, against 16 measured levels of s and p elements on a site (13 in Si or Ge), this method was 0.10 eV off on average, or 10% of the gap (42% at worst), and mostly too high, where guessing mid-gap is 31% off. That passed our mark. It gave no value for 2 more. The tests of the method as it's run here weren't blind: the calculation, and our rules for which values count, were refined after results on those cases had been seen, though nothing was fitted to them."}, "values": {"host_band_gap_eV": 2.38, "stable_charges": [2, 0], "transition_levels": [{"charges": "+2/0", "above_valence_band_eV": 1.87, "below_conduction_band_eV": 0.51}]}}}, "agreement": "The functionals r²SCAN, HSE06 and DD-RSH-CAM agree that this defect can turn positive (a donor level), and that it is stable at a charge of +2 and 0. A level counts here however deep it is, and needn't dope the crystal. The one level that can be compared is (+2/0): r²SCAN, HSE06 and DD-RSH-CAM put it 79%, 80% and 79% of the way up their gaps, and differ by 1% of the gap. These results aren't independent: the hybrids start from r²SCAN's structures and spins, or from each other's, and try no other charge, and r²SCAN takes HSE06's band edges.", "formation_energy_from_the_elements_in_mid_gap": {"about": "The guest comes from its element at 0 K, and any atom that it replaces returns to its own, so no compound limits their chemical potentials. The Fermi level is in the middle of HSE06's gap, and each method has its own lowest charge there. The elements have r²SCAN's structures and magnetic orders in each method, but for weak moments and moves worth under 0.05 eV, and any change that r²SCAN found in a larger supercell is added in each. Unless it's noted otherwise, the r²SCAN and rev-vdW-DF2 values are VASP's, shifted by our DFT code's difference from it on single points in r²SCAN. The HSE06 value comes from the same code and supercells as its levels, with no dispersion forces. The rev-vdW-DF2 value comes from single points in VASP on r²SCAN's structures and spins, at each charge within 0.5 eV of the lowest in r²SCAN. HSE06's and rev-vdW-DF2's formation energies haven't been checked against measurements.", "r²SCAN": {"program": "VASP, shifted towards our DFT code", "charge": 2, "energy_eV": 1.85}, "HSE06": {"program": "our DFT code", "charge": 2, "energy_eV": 1.8, "by_charge_with_fermi_level_at_valence_band_top_eV": {"+2": -0.46, "0": 3.16}}, "rev-vdW-DF2": {"program": "VASP, shifted towards our DFT code", "charge": 2, "energy_eV": 1.88}, "agreement": {"on_the_sign": "they agree", "spread_eV": 0.08, "spread_as_percent_of_the_mean_size": 4}}, "explaining_quantities": {"about": "These are for the first supercell, and the charges that came out stable, except those whose energy is only an estimate. Each functional relaxes from the last one's structure, and stops once it's predicted to gain under 8 meV more (16 in r²SCAN, after its first step), so distances may be a few hundredths of an Å off its own minimum, or still the last one's. One k-point can split bonds that should be equal, by as much as 6% for a soft centre in a narrow gap, and so a splitting of that size doesn't show a real distortion. A guest's move off its site may be false too. Orbitals are Kohn–Sham ones at the supercell's one k-point, which misses the band edges, and count from that functional's own valence-band top with no correction for the cell's charge, so they aren't transition levels. The nearest atoms needn't all be bonded.", "host_band_edges_on_r²SCAN's_structure_with_the_mean_potentials_aligned": {"r²SCAN": {"valence_band_top_eV": 0.0, "conduction_band_bottom_eV": 1.92}, "HSE06": {"valence_band_top_eV": -0.27, "conduction_band_bottom_eV": 2.0}}, "host_static_permittivity_in_r²SCAN_principal_values": [10.9, 10.9, 11.0], "r²SCAN": {"moments_and_shares": "within VASP's atomic spheres", "nearest_atoms_of_the_replaced_atom_Å": {"Al": [2.39, 2.39], "In": [2.54, 2.54]}, "by_charge": {"+2": {"nearest_atoms_Å": {"Al": [2.8, 2.82], "In": [3.0, 3.0]}, "guest_off_its_site_Å": 0.02, "largest_move_of_a_host_atom_Å": 0.48, "the_cell's_moment_μB": 0, "highest_filled_orbital": {"eV": -0.48, "percent_on_the_guest": 0}, "lowest_empty_orbital": {"eV": 1.93, "percent_on_the_guest": 4}}, "0": {"nearest_atoms_Å": {"Al": [2.78, 2.79], "In": [2.97, 3.6]}, "guest_off_its_site_Å": 0.2, "largest_move_of_a_host_atom_Å": 1.26, "the_cell's_moment_μB": 0, "highest_filled_orbital": {"eV": 1.41, "percent_on_the_guest": 2}, "lowest_empty_orbital": {"eV": 2.15, "percent_on_the_guest": 4}}}}, "HSE06": {"moments_and_shares": "Hirshfeld's and Voronoi's, in our DFT code", "nearest_atoms_of_the_replaced_atom_Å": {"Al": [2.39, 2.39], "In": [2.54, 2.54]}, "by_charge": {"+2": {"nearest_atoms_Å": {"Al": [2.8, 2.81], "In": [2.98, 2.99]}, "guest_off_its_site_Å": 0.02, "largest_move_of_a_host_atom_Å": 0.46, "the_cell's_moment_μB": 0, "highest_filled_orbital": {"eV": -0.52, "percent_on_the_guest": 0}, "lowest_empty_orbital": {"eV": 2.33, "percent_on_the_guest": 3}}, "0": {"nearest_atoms_Å": {"Al": [2.78, 2.79], "In": [2.97, 3.54]}, "guest_off_its_site_Å": 0.25, "largest_move_of_a_host_atom_Å": 1.24, "the_cell's_moment_μB": 0, "highest_filled_orbital": {"eV": 1.53, "percent_on_the_guest": 1}, "lowest_empty_orbital": {"eV": 2.55, "percent_on_the_guest": 3}}}}, "DD-RSH-CAM": {"moments_and_shares": "Hirshfeld's and Voronoi's, in our DFT code", "nearest_atoms_of_the_replaced_atom_Å": {"Al": [2.39, 2.39], "In": [2.54, 2.54]}, "by_charge": {"+2": {"nearest_atoms_Å": {"Al": [2.8, 2.81], "In": [2.98, 2.98]}, "guest_off_its_site_Å": 0.03, "largest_move_of_a_host_atom_Å": 0.46, "the_cell's_moment_μB": 0, "highest_filled_orbital": {"eV": -0.52, "percent_on_the_guest": 0}, "lowest_empty_orbital": {"eV": 2.45, "percent_on_the_guest": 3}}, "0": {"nearest_atoms_Å": {"Al": [2.78, 2.79], "In": [2.96, 3.5]}, "guest_off_its_site_Å": 0.26, "largest_move_of_a_host_atom_Å": 1.23, "the_cell's_moment_μB": 0, "highest_filled_orbital": {"eV": 1.52, "percent_on_the_guest": 1}, "lowest_empty_orbital": {"eV": 2.68, "percent_on_the_guest": 3}}}}}, "structure": {"host": {"relaxed_in": "r²SCAN", "relaxed_by": "our DFT code", "cell": {"a": 4.016, "c": 5.694}, "sites": [["In", "1a", 0, 0, 0], ["Al", "1c", 0.5, 0.5, 0.5], ["P", "2g", 0, 0.5, 0.2724]], "starting_structure": "a calculated one, made by putting other elements into a structure from the Materials Project or the Crystallography Open Database and relaxing it with the learned potential PET-OMat"}, "defect_in_r²SCAN": {"supercell_vectors_Å": [[-4.016, -8.033, -5.694], [4.016, -8.033, 5.694], [-8.033, 4.016, 5.694]], "the_16_nearest_atoms_from_the_guest_by_charge_Å": {"+2": [["Al", -2.35, 0.0, 1.54], ["Al", 2.35, 0.0, 1.55], ["In", -0.01, -2.37, -1.83], ["In", -0.01, 2.38, -1.83], ["P", -2.03, 2.03, 2.64], ["P", -2.03, -2.03, 2.64], ["P", 2.02, -2.03, 2.65], ["P", 2.02, 2.04, 2.65], ["P", -0.01, -4.01, 0.03], ["P", -0.03, 4.02, 0.03], ["P", -4.07, -0.01, -0.03], ["P", 4.09, 0.02, 0.01], ["P", 2.06, 2.02, -3.13], ["P", 2.07, -2.01, -3.13], ["P", -2.08, 2.02, -3.14], ["P", -2.08, -2.03, -3.15]], "0": [["Al", 2.27, 0.15, 1.6], ["Al", -2.3, 0.14, 1.58], ["In", -0.03, 2.46, -1.66], ["In", -0.02, -2.87, -2.17], ["P", -0.01, -3.84, 0.21], ["P", -2.03, -1.87, 2.75], ["P", 2.04, -1.88, 2.75], ["P", -2.01, 2.16, 2.73], ["P", 2.0, 2.17, 2.74], ["P", 2.1, -1.77, -3.01], ["P", 4.09, 0.18, 0.13], ["P", -2.13, -1.79, -3.02], ["P", -4.12, 0.14, 0.13], ["P", -0.01, 4.15, 0.17], ["P", 2.02, 2.19, -3.03], ["P", -2.09, 2.17, -3.02]]}}}, "notes": {"on all the methods": ["Charges from +2 to −2 were calculated, in a supercell of 48 atoms whose images lie 10.6 Å apart. There, at one mean-value k-point, away from Γ, VASP relaxed 66 defect structures with PBEsol, and then, with r²SCAN, the best at each charge that the defect held. A relaxation stops, often at its first step in the second functional, once it is predicted to gain under 4 meV more in the first or 8 meV in the second (16 after its first step), and that gain is counted. One that runs out of steps may have up to 50 meV left. The size correction (after Kumagai and Oba) uses a static permittivity of 10.9 to 11.0 by axis. Of the structures in PBEsol, 40 began from random distortions, at charges of +2, 0, −1 and −2, and seven of these came to no usable end. Where PBEsol left other forms near the best there, the lowest few were relaxed in r²SCAN too. Last, five in PBEsol began from the best structure of a nearby charge. That stage found no clearly lower state that is counted.", "Only the nearest neighbours are listed, so longer bonds may be left out.", "Every value leaves out spin–orbit coupling, which in r²SCAN narrows the host's gap by 0.05 eV (3%).", "The host was relaxed with its symmetry kept. On a coarser k-mesh that both codes took, VASP's gap with the supercell's PAW files differs from our DFT code's in HSE06 by +0.003 eV (+0.1%), and in DD-RSH-CAM by +0.011 eV (+0.5%).", "DD-RSH-CAM's share of exact exchange comes from the electronic permittivity in r²SCAN, and wasn't made self-consistent. Fitted to the screening in the random-phase approximation on r²SCAN's bands, its inverse range is 1.22 Å⁻¹.", "The search can still miss a lower structure. In 91 settled defects of a random sample, twelve further random starting structures at each charge that they held lowered the least energy at some Fermi level by over 0.1 eV in 11, in r²SCAN's first supercell. The median of those falls was 0.4 eV (17% of the gap), and the largest 1.9 eV. Counting unstable charges too, 27 of 424 states fell by over 0.1 eV. This record's values include no such further random structures.", "To scale any error here, 0.1 eV is 4.4% of this crystal's gap in HSE06. The tests and other runs of ours that the methods' notes cite mostly used earlier builds of the programs."], "on r²SCAN": ["Aligned by the mean electrostatic potential, HSE06's valence-band top lies 0.27 eV below r²SCAN's, and its conduction-band bottom 0.08 eV above r²SCAN's, whose gap is 1.92 eV with the supercell's settings. Unless it is said below, a deep level stays put while those edges move, so its depth changes by that edge's shift.", "With r²SCAN, VASP also relaxed the states that are stable or nearly so in a larger supercell, of 96 atoms whose images lie 13.9 Å apart, and corrected them likewise. That changed their energies by −0.03 eV at +2, −0.03 eV at 0 and +0.29 eV at −1. The results include those changes, while the structures are the first cell's. Any other charge takes the change of the nearest one that was repeated. Counting from the valence-band top, the first cell alone gave (+2/0) at 1.80 eV.", "The level (+2/0) takes more than one electron at once (negative U), and there the charge +1 lies 0.28 eV higher by a hydrogen-like estimate. No negative state was found to be stable in the gap (though the crossing (0/−1) lies only 0.41 eV inside the conduction band).", "At a charge of +2, it has 2 Al at 2.81 Å and 2 In at 3.00 Å, where P had 2 Al at 2.39 Å and 2 In at 2.54 Å. At a charge of 0, it has 2 Al at 2.79 Å and 2 In at 2.97 to 3.60 Å, where P had 2 Al at 2.39 Å and 2 In at 2.54 Å, and one In atom has moved 1.3 Å away from the defect's site.", "At a charge of −2 it or the atoms near it can rearrange, but the best such structure that was found misses being stable by 0.70 eV where it comes nearest: it has 2 Al at 2.58 to 3.18 Å and 2 In at 3.25 to 3.28 Å, where P had 2 Al at 2.39 Å and 2 In at 2.54 Å, and lies 1.1 Å off the site, and one Al atom has moved 1.5 Å away from the defect's site.", "These energies put the crystal 14 meV per atom above its competing phases of other formulas, which is within the functional's error, so it is taken as level with them, which narrows the chemical potentials' range or fixes them.", "I₂ is taken as no richer than at 1000 K and 1 bar, and all else is at 0 K. With the Fermi level less than 0.04 eV above the valence-band top its energy is below zero, so it would form until it had pushed the Fermi level back.", "At a charge of −1, where it isn't stable, the last carriers may be the band's own, which only so small a cell holds near the defect.", "The chemical potentials rest on energies at 0 K in r²SCAN, by our DFT code, of the elements, the host and any competing phases, each relaxed within its symmetry and searched for lower magnetic states in small cells. Those phases were picked from lists of known and predicted crystals by earlier calculations and learned potentials' estimates, so one may have been missed. Unmeasured cells that seem to be only the host with a little of the guest weren't counted.", "The formation energy depends only on the difference between the two chemical potentials, and other pairs may give the same."], "on HSE06": ["Our DFT code then relaxed the perfect cell and four of the defect's structures in HSE06, on the same lattice. The perfect cell's atoms hardly moved. The valence-band top and the gap of 2.27 eV are HSE06's by our DFT code for the crystal's own cell, whose atoms were relaxed likewise, but on a k-mesh and with its symmetry kept. That hardly changed the gap.", "At each structure's end our DFT code searched for a lower electronic state, with the net spin free. The atoms were held in that search, so it can miss a state that is lower only once they have moved. For the states that count it found none more than 0.03 eV lower.", "With r²SCAN, VASP also relaxed the states that are stable or nearly so in a larger supercell, of 96 atoms whose images lie 13.9 Å apart, and corrected them likewise. That changed their energies by −0.03 eV at +2, −0.03 eV at 0 and +0.29 eV at −1. HSE06 wasn't run in that cell, and its energies at those charges are given the same changes. Any other charge takes the change of the nearest one that was repeated.", "As the Fermi level rises through the gap, the defect's charge goes from +2 to 0. (+2/0) lies 1.81 eV above the valence-band top and 0.46 eV below the conduction-band bottom. It takes more than one electron at once (negative U), and there the charge +1 lies 0.27 eV higher by a hydrogen-like estimate. No negative state was found to be stable in the gap (though the crossing (0/−1) lies only 0.29 eV inside the conduction band).", "Counting from the valence-band top, the study from r²SCAN's energies, in the same gap, has (+2/0) at 1.80 eV.", "At a charge of +2, it has 2 Al at 2.81 Å and 2 In at 2.98 Å, where P had 2 Al at 2.39 Å and 2 In at 2.54 Å. At a charge of 0, it has 2 Al at 2.79 Å and 2 In at 2.97 to 3.54 Å, where P had 2 Al at 2.39 Å and 2 In at 2.54 Å, and one In atom has moved 1.2 Å away from the defect's site.", "At a charge of −2 it can rearrange, but the best such structure that was found misses being stable by 0.48 eV where it comes nearest: it has 2 Al at 2.57 to 3.16 Å and 2 In at 3.24 to 3.27 Å, where P had 2 Al at 2.39 Å and 2 In at 2.54 Å, and lies 1.1 Å off the site, and one Al atom has moved 1.5 Å away from the defect's site.", "The defect's own relaxation in HSE06 gained 0.01 eV at +2, 0.01 eV at 0, 0.01 eV at −1 and 0.02 eV at −2."], "on DD-RSH-CAM": ["Our DFT code then relaxed the perfect cell and four of the defect's structures in DD-RSH-CAM, on the same lattice. The perfect cell's atoms moved by up to 0.01 Å, which gained 0.00 eV, and the defect's structures were given the same moves beforehand. The valence-band top and the gap of 2.38 eV are DD-RSH-CAM's by our DFT code for the crystal's own cell, whose atoms were relaxed likewise, but on a k-mesh and with its symmetry kept. That hardly changed the gap. DD-RSH-CAM's share of exact exchange falls from 100% at short range to 12% at long range, which is the inverse of the crystal's electronic permittivity, and is half way between at 0.4 Å.", "At each structure's end our DFT code searched for a lower electronic state, with the net spin free. The atoms were held in that search, so it can miss a state that is lower only once they have moved. For the states that count it found none more than 0.03 eV lower.", "With r²SCAN, VASP also relaxed the states that are stable or nearly so in a larger supercell, of 96 atoms whose images lie 13.9 Å apart, and corrected them likewise. That changed their energies by −0.03 eV at +2, −0.03 eV at 0 and +0.29 eV at −1. DD-RSH-CAM wasn't run in that cell, and its energies at those charges are given the same changes. Any other charge takes the change of the nearest one that was repeated.", "As the Fermi level rises through the gap, the defect's charge goes from +2 to 0. (+2/0) lies 1.87 eV above the valence-band top and 0.51 eV below the conduction-band bottom. It takes more than one electron at once (negative U), and there the charge +1 lies 0.32 eV higher by a hydrogen-like estimate. No negative state was found to be stable in the gap (though the crossing (0/−1) lies only 0.20 eV inside the conduction band).", "Counting from the valence-band top, the study from r²SCAN's energies, in HSE06's gap of 2.3 eV, has (+2/0) at 1.80 eV. That puts (+2/0) 0.47 eV below HSE06's conduction-band bottom.", "At a charge of +2, it has 2 Al at 2.80 Å and 2 In at 2.98 Å, where P had 2 Al at 2.39 Å and 2 In at 2.54 Å. At a charge of 0, it has 2 Al at 2.79 Å and 2 In at 2.96 to 3.50 Å, where P had 2 Al at 2.39 Å and 2 In at 2.54 Å, and lies 0.3 Å off the site, and one In atom has moved 1.2 Å away from the defect's site.", "At a charge of −2 it can rearrange, but the best such structure that was found misses being stable by 0.33 eV where it comes nearest: it has 2 Al at 2.58 to 3.16 Å and 2 In at 3.24 to 3.27 Å, where P had 2 Al at 2.39 Å and 2 In at 2.54 Å, and lies 1.1 Å off the site, and one Al atom has moved 1.5 Å away from the defect's site.", "The defect's own relaxation in DD-RSH-CAM gained 0.01 eV at +2, 0.01 eV at 0, 0.01 eV at −1 and 0.02 eV at −2."]}, "run_times": ["HSE06 single point, with a search for lower states, in our DFT code (48 atoms): 66 s on 8 vCPUs (AMD EPYC).", "HSE06 relaxation, with a search for lower states, in our DFT code, 5 runs (48 atoms): 31 to 151 s each on 8 vCPUs (AMD EPYC, Intel Xeon).", "HSE06 band edges of the host in our DFT code (4 atoms): 3 s on 16 vCPUs (AMD EPYC).", "HSE06 relaxation of the host's own cell in our DFT code (4 atoms): 10 s on 8 vCPUs (Intel Xeon).", "HSE06 band edges of the host in our DFT code (4 atoms): 5 s on 8 vCPUs (AMD EPYC).", "DD-RSH-CAM single point, with a search for lower states, in our DFT code (48 atoms): 85 s on 8 vCPUs (AMD EPYC).", "DD-RSH-CAM relaxation, with a search for lower states, in our DFT code, 5 runs (48 atoms): 56 to 267 s each on 8 vCPUs (AMD EPYC, Intel Xeon).", "DD-RSH-CAM band edges of the host in our DFT code (4 atoms): 5 s on 16 vCPUs (AMD EPYC).", "DD-RSH-CAM relaxation of the host's own cell in our DFT code (4 atoms): 28 s on 8 vCPUs (Intel Xeon).", "DD-RSH-CAM band edges of the host in our DFT code (4 atoms): 12 s on 8 vCPUs (Intel Xeon).", "HSE06 single point of a reference in our DFT code, 2 runs (4 atoms): 9 to 17 s each on 8 vCPUs (AMD EPYC).", "r²SCAN single point, with a search for lower states, in our DFT code, 3 runs (48 atoms): 49 to 123 s each on 8 vCPUs (Intel Xeon).", "r²SCAN single point of a reference in our DFT code, 2 runs (4 atoms): 3 s each on 8 vCPUs (AMD EPYC)."]}